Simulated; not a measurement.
{"formula": "Rb3NaZn2F9", "space_group": "P-3m1", "property": "relaxed structure and formation energy", "method": {"name": "r²SCAN", "program": "dft", "known_error": "On oxides and halides in our tests, it missed measured formation enthalpies by 0.07 eV per atom and volumes by 1% on average. Its competing phases and elements may have used any of our builds. Put on one zero, their energies agreed within 0.13 meV per atom in nine of ten, but about one magnetic run in fifty ended in another state."}, "notes": ["A learned potential took the relaxation's first steps, and DFT finished it. No distortion of lower symmetry was looked for, except any that an order of spins or orbitals brings, so the crystal may be unstable against one.", "The hull is built from a list of measured and predicted phases of these elements, in the same method. Most of those were relaxed by a learned potential and then loosely by DFT, which in a few left the potential's cell as it was.", "The states at the Fermi level are averaged over about 0.1 eV.", "A label such as Rb1 counts that element's sites, in the structure's order.", "The formation energy is relative to bcc Rb, bcc Na, hcp Zn and F₂ molecules.", "Our list of phases has no other structure of this formula, so none was compared.", "Without a U, r²SCAN can turn an insulating oxide or halide with moments into a metal.", "r²SCAN can give a metal moments that are too large, or that the real one lacks, and can choose the wrong order."], "caution": "Some of these results are doubtful; see the notes after them.", "structure": {"cell": {"a": 5.867, "c": 7.252}, "sites": [["Rb", "1a", 0, 0, 0], ["Rb", "2d", "1/3", "2/3", 0.3443], ["Na", "1b", 0, 0, 0.5], ["Zn", "2d", "1/3", "2/3", 0.8402], ["F", "3e", 0.5, 0, 0], ["F", "6i", 0.1761, 0.8239, 0.6884]], "relaxed_in": "r²SCAN", "before_relaxation": {"source": "a calculated one from the Alexandria database", "space_group": "P-3m1", "cell": {"a": 5.996, "c": 7.405}, "sites": [["Rb", "1a", 0, 0, 0], ["Rb", "2d", "1/3", "2/3", 0.3437], ["Na", "1b", 0, 0, 0.5], ["Zn", "2d", "1/3", "2/3", 0.8393], ["F", "3e", 0.5, 0, 0], ["F", "6i", 0.1762, 0.8238, 0.6881]]}}, "values": {"formation_energy_eV_per_atom": -2.711, "energy_above_hull_meV_per_atom": 5, "cohesive_energy_eV_per_atom": 3.66, "band_gap_eV": 0.0, "states_at_fermi_level_per_eV_per_atom": 0.22, "unenhanced_sommerfeld_coefficient_mJ_per_K2_per_mol_of_atoms": 0.52, "density_g_per_cm3": 4.46, "volume_Å3_per_atom": 14.41, "magnetic_order": "ferromagnetic", "kind_of_order_is_decided_in_this_method": false, "net_moment_μB_per_formula_unit": 1.0, "dimensions_of_bonding": 3, "is_polar": false, "nearest_neighbours_Å": {"Zn–F": 1.94, "Na–F": 2.25, "Rb–F": 2.88}, "neighbours": {"Rb1": "12 F (6 at 2.88 and 6 at 2.93 Å) [RbF₁₂ cuboctahedron]", "Rb2": "12 F (6 at 2.94, 3 at 2.96 and 3 at 3.02 Å) [RbF₁₂ cuboctahedron]", "Na": "6 F at 2.25 Å [NaF₆ octahedron]", "Zn": "6 F (3 at 1.94 and 3 at 2.05 Å) [ZnF₆ octahedron]", "F1": "2 Zn at 2.05 Å (180° apart) and 4 Rb (2 at 2.93 and 2 at 3.02 Å)", "F2": "1 Zn at 1.94 Å, 1 Na at 2.25 Å and 4 Rb (1 at 2.88, 2 at 2.94 and 1 at 2.96 Å)"}, "shortest_distances_of_other_pairs_Å": {"Rb–Na": 3.57, "Rb–Zn": 3.58}, "lowest_mixture_of_other_formulas": [{"formula": "Rb4NaZn3F12", "space_group": "Im-3m", "share_of_atoms": 0.667, "formation_energy_eV_per_atom": -2.749, "structure_is_from": "Alexandria"}, {"formula": "Rb2NaZnF6", "space_group": "Fm-3m", "share_of_atoms": 0.333, "formation_energy_eV_per_atom": -2.651, "structure_is_from": "Alexandria"}], "energy_above_that_mixture_meV_per_atom": 5}, "notes_on_the_results": {"notes": ["Through its 6 F, Na shares corners with 6 Zn. Through its 6 F, Zn shares corners with 3 Na and 3 Zn (Zn–F–Zn 180°). That count leaves out Rb.", "The relaxed crystal is itself among the listed phases, one from Alexandria.", "The magnetic order is undecided, since the lowest states are too close to rank with confidence.", "The Zn ions lie on a symmetry axis and, by a rough count from the net moment, may have their d level partly filled, and no run started from a Jahn–Teller distortion that alternates from ion to ion. So r²SCAN could have missed a gap that needs such a distortion, or an order of the orbitals or charges.", "Its Fermi level lies about 0.2 eV below a gap of about 6.0 eV, with 1 hole between them for every 15 atoms."]}, "run_times": {"relaxation_and_ground_state": ["The learned potential PET-MAD, first guess at the structure, which DFT may not use (15 atoms): 10 s on 4 vCPUs (Intel Xeon).", "r²SCAN single point, 5 runs (15 atoms): from 9 s (100 k-points, light settings) to 27 s (144 k-points, spin-polarised, light settings) on 4 vCPUs (Intel Xeon), summing to 99 s.", "r²SCAN single point, 9 runs (spin-polarised): from 7 s (15 atoms, 525 k-points) to 23 s (30 atoms, 243 k-points) on 16 vCPUs, summing to 1.9 min.", "r²SCAN relaxation (15 atoms, 240 k-points, spin-polarised, 5 steps): 8 s on 16 vCPUs (AMD EPYC).", "r²SCAN single point with band energies, 2 runs (15 atoms, 486 k-points, spin-polarised): 8 s (bands at 18 k-points) and 14 s (bands at 117 k-points) on 16 vCPUs (AMD EPYC).", "Together these used 46 vCPU-minutes."]}}